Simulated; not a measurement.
{"formula": "RbAgNpTe3", "space_group": "Cmcm", "property": "band gap", "method": {"name": "HSE06, without phonons or spin–orbit coupling", "program": "dft", "known_error": "We have no test on such magnets, and in our tests on four magnetic dioxides of actinides HSE06 missed the measured gap by 0.3 eV on average."}, "notes": ["Whether the gap is direct is judged in the zone of the magnetic cell, which is twice as large as the crystal's primitive cell and folds its bands.", "Spin–orbit coupling, which is left out, splits a partly filled f shell, and may change this gap markedly.", "The remaining notes are on the crystal's structure and ground state.", "A partly filled 5f shell has several states in r²SCAN, and a calculation can end in one that is up to 0.1 eV per atom above the lowest, with another gap and another ranking of the magnetic orders.", "The ground state's moments on neptunium are the spins alone, without the orbital moments that spin–orbit coupling brings. The real moments on neptunium, and their order, may be quite different, or they may vanish.", "r²SCAN+rVV10 can choose the wrong magnetic order, or give one to a crystal that really has none."], "caution": "The crystal's structure or ground state is in some doubt; see the notes after the results.", "structure": {"cell": {"a": 4.463, "b": 15.742, "c": 11.515}, "sites": [["Rb", "4c", 0, 0.2488, 0.25], ["Ag", "4c", 0, 0.5391, 0.25], ["Np", "4a", 0, 0, 0], ["Te", "4c", 0, 0.9319, 0.25], ["Te", "8f", 0, 0.3689, 0.5454]], "relaxed_in": "r²SCAN+rVV10", "starting_structure": "a calculated one from the Open Quantum Materials Database"}, "values": {"band_gap_eV": 1.29, "gap_type": "indirect", "least_direct_gap_eV": 1.42, "band_gap_with_spin_orbit_eV": null}, "ground_state": {"method": "r²SCAN+rVV10", "program": "dft", "energy_above_hull_meV_per_atom": 1, "band_gap_eV": 0.77, "band_gap_with_spin_orbit_eV": 0.68, "magnetic_order": "antiferromagnetic"}, "notes_on_the_results": {"notes": ["HSE06 with spin–orbit coupling isn't set up here for magnets. The change that the coupling makes in r²SCAN+rVV10 would leave a gap of 1.20 eV, but what it does to this partly filled shell there needn't hold in HSE06.", "The remaining notes are on the crystal's structure and ground state.", "The ground state's band edges weren't searched for again with spin–orbit coupling, so its gap with that may be too wide."]}, "run_times": {"this_property": ["HSE06 single point with band energies, 2 runs (24 atoms, 8 k-points, bands at 6 k-points, spin-polarised): 17 to 46 min each on 32 vCPUs (Intel Xeon).", "PBEsol+U single point, 2 runs (24 atoms, 4 k-points, spin-polarised): 2.1 to 2.4 min each on 4 vCPUs.", "PBEsol+U search for the lowest filling of the orbitals (24 atoms, 4 k-points, spin-polarised, light settings): 8.8 min on 4 vCPUs (AMD EPYC).", "Together these used 34 vCPU-hours."]}}